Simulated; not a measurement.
{"formula": "Ba2Cd(BO3)2", "space_group": "C2/m", "property": "lattice thermal conductivity", "of": {"temperature_K": 300}, "method": {"name": "the phonons' Boltzmann equation with three-phonon, four-phonon and isotope scattering, and wave-like tunnelling between branches, on forces from r²SCAN", "program": "The DFT code, phono3py 4.13 and FourPhonon 1.3, with our own scripts for the force constants", "known_error": "In our test of r²SCAN near 300 K on 44 crystals that are bonded in three dimensions, it lay typically 13% above single crystals' measured values and 50% above polycrystals', and one in ten was off by a factor of 2."}, "notes": ["The crystal is taken as perfectly ordered, and any mixing of its elements on one kind of site, as in a solid solution, would usually lower the conductivity, and greatly if their masses differ widely.", "The conductivity is a mean over directions, for the perfect lattice as it is at 0 K, whether or not that survives to this temperature.", "The force constants were fitted to the forces in 128 randomly displaced supercells, with Born charges found by perturbation theory with r²SCAN.", "The strongest bonds set the cubic forces' share, which says little of a loosely held atom.", "The carriers' medians are weighted by the heat that each mode carries, and that of the free path needn't be the product of the other two. These medians follow whichever modes still carry the heat, so more scattering can raise them.", "Branches are counted from the lowest at each wavevector.", "The phonons' mesh has 810 wavevectors, and a listed mode's share of the heat is that of all its equivalent wavevectors together. The modes nearest Γ also stand for the longer waves that the mesh misses, so their shares, and those of the lowest frequencies, depend on the mesh.", "Tunnelling between branches is in the conductivity, and is left out of the shares of the heat and of the medians.", "An element's sites are numbered in the order in which the structure lists them.", "Wavevectors q are in the reciprocal axes of the conventional cell.", "The remaining notes are on the crystal's structure and ground state.", "The gap in r²SCAN is typically 20 to 30% too narrow, by our tests."], "values": {"conductivity_W_per_m_K": 2.3, "conductivity_by_axis_W_per_m_K": {"a": 2.3, "b": 2.6, "c": 2.0}, "isotopically_pure_conductivity_W_per_m_K": 2.4, "conductivity_in_100_nm_grains_W_per_m_K": 1.8, "conductivity_by_axis_within_one_100_nm_grain_W_per_m_K": {"a": 1.9, "b": 2.1, "c": 1.6}, "frequency_below_which_heat_is_carried_in_100_nm_grains_cm-1": {"50%": 57, "90%": 222}, "percent_of_heat_by_the_lowest_three_branches_in_100_nm_grains": 66, "lattice_thermal_diffusivity_mm2_per_s": 1.1, "isochoric_heat_capacity_MJ_per_m3_K": 2.16, "heat_carriers": {"median_free_path_nm": 20, "median_speed_km_per_s": 2.3, "median_lifetime_ps": 6.2, "percent_of_heat_capacity_that_carries_half_the_heat": 0.82}, "frequency_below_which_heat_is_carried_cm-1": {"50%": 47, "90%": 189}, "percent_of_heat_by_frequency_cm-1": {"0 to 50": 53, "50 to 100": 25, "100 to 150": 10, "150 to 200": 3, "200 to 250": 4, "250 to 300": 2, "over 300": 3}, "percent_of_heat_by_branch": {"1": 30, "2": 21, "3": 23, "4": 2, "5": 3, "6": 3, "7 to 33": 19}, "modes_that_carry_the_most_heat": [{"branch": 3, "at": "q = (0, 1/9, 0)", "equivalent_wavevectors": 2, "frequency_cm-1": 42, "speed_km_per_s": 5.9, "lifetime_ps": 19, "percent_of_heat": 4.1}, {"branch": 3, "at": "q = (0, 1/9, 1/9)", "equivalent_wavevectors": 4, "frequency_cm-1": 47, "speed_km_per_s": 5.3, "lifetime_ps": 14, "percent_of_heat": 4.0}, {"branch": 3, "at": "q = (0, 0, 1/9)", "equivalent_wavevectors": 2, "frequency_cm-1": 27, "speed_km_per_s": 4.1, "lifetime_ps": 28, "percent_of_heat": 2.5}, {"branch": 1, "at": "q = (1/5, 0, 0)", "equivalent_wavevectors": 2, "frequency_cm-1": 18, "speed_km_per_s": 2.6, "lifetime_ps": 54, "percent_of_heat": 2.3}, {"branch": 2, "at": "q = (0, 0, 1/9)", "equivalent_wavevectors": 2, "frequency_cm-1": 13, "speed_km_per_s": 2.3, "lifetime_ps": 76, "percent_of_heat": 2.2}, {"branch": 1, "at": "q = (0, 0, 1/9)", "equivalent_wavevectors": 2, "frequency_cm-1": 12, "speed_km_per_s": 2.0, "lifetime_ps": 100, "percent_of_heat": 2.1}, {"branch": 1, "at": "q = (1/5, 1/9, −1/9)", "equivalent_wavevectors": 4, "frequency_cm-1": 23, "speed_km_per_s": 2.5, "lifetime_ps": 32, "percent_of_heat": 2.1}, {"branch": 3, "at": "q = (1/5, 1/9, 0)", "equivalent_wavevectors": 4, "frequency_cm-1": 57, "speed_km_per_s": 5.2, "lifetime_ps": 5.7, "percent_of_heat": 1.6}], "heat_capacity_weighted_anharmonic_linewidth_percent_of_frequency": 3.5, "cubic_forces_at_classical_thermal_displacements_percent_of_harmonic": 15, "four_phonon_percent_of_heat_carrying_phonons_scattering": 10, "tunnelling_percent_of_conductivity": 11}, "structure": {"cell": {"a": 9.696, "b": 5.375, "c": 6.561, "beta": 118.63}, "sites": [["Ba", "4i", 0.2106, 0, 0.687], ["Cd", "2a", 0, 0, 0], ["B", "4i", 0.4396, 0, 0.241], ["O", "4i", 0.2816, 0, 0.1732], ["O", "8j", 0.0213, 0.278, 0.2741]], "relaxed_in": "r²SCAN", "starting_structure": "a calculated one from the Materials Project"}, "ground_state": {"method": "r²SCAN", "program": "dft", "energy_above_hull_meV_per_atom": 0, "magnetic_order": "none"}, "notes_on_the_results": {"notes": ["The conductivity would be 11% higher without four-phonon scattering, and unchanged in the relaxation-time approximation.", "Our own correction for the longest sound waves, which phono3py's mesh samples poorly, gives 13% of the conductivity.", "The grains' walls are taken to scatter every phonon. The conductivity in grains includes 0.26 W/(m K) of tunnelling, which was calculated again with the walls' scattering added to the modes' widths. The values by axis within one grain include tunnelling.", "Tunnelling isn't calculated again for the mean values without four-phonon scattering and with one isotope of each element, but is held at 0.25 W/(m K).", "By the fitted force constants, the lowest optical mode at Γ is 84 cm⁻¹, moving the atoms mostly along c, with 78% of its kinetic energy on Ba and 19% on O (12% on O1); and the lowest mode of the waves that double the cell, at q = (0, 0, 1/2), is 40 cm⁻¹, with 49% of its kinetic energy on Ba, 24% on O (14% on O1 and 10% on O2) and 23% on Cd. Under 40 cm⁻¹ the fit can be off by tens of cm⁻¹, and can hide a weak instability. A mode can be low because its atoms are heavy, so these shares needn't show which atom is held most loosely.", "A separate calculation of its harmonic spectrum, by frozen waves, found no imaginary mode at its own wavevectors."]}, "run_times": {"this_property": ["Drawing of randomly displaced supercells: 2 s on 4 vCPUs (AMD EPYC).", "r²SCAN single point, 118 runs: from 10 s (33 atoms, 6 k-points) to 23 s (55 atoms, 6 k-points) on 4 vCPUs (AMD EPYC), summing to 32 min.", "r²SCAN single point, 14 runs (55 atoms): from 5 s to 11 s (both of those: 2×2×2 k-mesh) on 16 vCPUs (AMD EPYC), summing to 2.0 min.", "r²SCAN DFPT permittivity and Born charges with their ground state (11 atoms, 60 k-points, further k-points of its own for the field's response): 8 s on 16 vCPUs (AMD EPYC).", "phono3py and FourPhonon, phonon Boltzmann transport with three-phonon scattering and randomly sampled four-phonon processes, after a fit of force constants to given forces (11 atoms, 810 three-phonon q-points): 6.6 min on 16 vCPUs (AMD EPYC).", "Together these used 4.5 vCPU-hours."]}}